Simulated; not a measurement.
{"formula": "Ag2CoI4", "space_group": "I-42m", "property": "magnetic ordering temperature, exchange couplings and magnons", "method": {"name": "r²SCAN+U+rVV10 (U = 2.3 eV on Co) fit to collinear orders' energies, with a classical Monte Carlo", "program": "The DFT code and UppASD 6.0.2", "known_error": "On oxides and fluorides with a U it was mostly too low, and came within a quarter of the measured ordering temperature for 7 of 9 in our first test but only 1 of 11 in a second, where it gave 0.1 to 2 times the measured one, and it was far too high for a ferromagnetic iodide."}, "notes": ["These values belong to the calculated collinear order, which may well not be the real one, and another order would have others.", "The couplings are from the energies of collinear orders, with the relaxed crystal held. 12 runs were made, in cells of up to 28 atoms. The k-meshes have 12 to 27 points.", "The model leaves out anisotropy, which can hold a collinear order against a small gain.", "The Curie–Weiss temperature is much rougher than an ordering temperature, and can have the wrong sign where couplings compete.", "A coupling's neighbours are the number of such pairs that an atom of its first site has, on average.", "With the same couplings, quantum spins S would have mean-field and Curie–Weiss temperatures (S + 1)/S times as large as these classical ones.", "With a U the couplings and magnons may still be too strong. Classical spins order too low, which can hide that in the temperature.", "The values leave out spin–orbit coupling.", "The remaining notes are on the crystal's structure and ground state.", "In our tests on five chlorides and bromides, the gap in r²SCAN with a U was up to 1.5 eV too narrow.", "With spin–orbit coupling a gap in r²SCAN+U+rVV10 is usually too narrow, so it needn't be nearer the real one than the gap without.", "r²SCAN+U+rVV10 can choose the wrong magnetic order, or give one to a crystal that really has none."], "caution": "Some of these results are doubtful; see the notes after them.", "values": {"neel_temperature_K": null, "mean_field_temperature_K": null, "curie_weiss_temperature_K": -12, "model_keeps_the_order": false, "magnon_bandwidth_meV": null, "mean_spins_with_what_they_induce_μB": {"Co": 3.0}, "chief_couplings": [{"pair": "Co–Co", "distance_Å": 7.52, "neighbours": 8, "spins": "opposed", "J_meV": -0.24}, {"pair": "Co–Co", "distance_Å": 9.04, "neighbours": 4, "spins": "parallel", "J_meV": -0.32}]}, "structure": {"cell": {"a": 6.392, "c": 12.023}, "sites": [["Ag", "4d", 0, 0.5, 0.25], ["Co", "2a", 0, 0, 0], ["I", "8i", 0.2494, 0.2494, 0.1105]], "relaxed_in": "r²SCAN+U+rVV10 (U = 2.3 eV on Co)", "starting_structure": "a calculated one, made by putting other elements into a structure from the Materials Project or the Crystallography Open Database and relaxing it with the learned potential PET-OMat"}, "ground_state": {"method": "r²SCAN+U+rVV10", "program": "dft", "energy_above_hull_meV_per_atom": 10, "magnetic_order": "antiferromagnetic"}, "notes_on_the_results": {"notes": ["They are fitted to E = −Σ J e·e over pairs of unit vectors, so a positive J favours parallel spins. There are 3 couplings, out to 9.0 Å, which take in those of longer bonds. Of the couplings, 1 is too small to tell from none, and taken as none. The fit misses the energies by 0.11 meV per spin, where those energies span 2.4 meV per spin. So large a misfit could hide weak couplings that matter, so the results are rough.", "All of one atom's couplings add up to: Co +0.63 meV. In such a sum each counts as positive where it favours this order. In the model, parallel spins lie 1.9 meV per spin above this order, with the structure held.", "Cooled in UppASD, the model ends in a spiral or canted state, 0.50 meV per spin below this order. That gain is 61.4% of the cooled state's energy. In that state the Co–Co pairs at 7.52 Å that are opposed in this order have a mean cosine of −0.35, and the Co–Co pairs at 9.04 Å that are parallel in this order have a mean cosine of −0.75.", "In a classical Monte Carlo (UppASD) the cooled state orders at 3.6 K, against 6.2 K in mean field. Since that state isn't the collinear order that was calculated, neither of its temperatures is given as a value. The order's stiffness depends on distant couplings, which stand in for all longer ones, so the Monte Carlo's figure is rough."]}, "run_times": {"this_property": ["r²SCAN+U+rVV10 single point, 4 runs (14 atoms, spin-polarised): from 32 s (18 k-points) to 63 s (3×3×3 k-mesh) on 4 vCPUs (Intel Xeon), summing to 3.4 min.", "r²SCAN+U+rVV10 single point, 8 runs (spin-polarised): from 18 s (14 atoms, 25 k-points) to 56 s (28 atoms, 12 k-points) on 16 vCPUs (Intel Xeon), summing to 5.2 min.", "UppASD, classical Heisenberg Monte Carlo temperature scan with the model's ground state (2 spins and 12 couplings per cell, supercells of some thousands of spins): 19 s on 16 vCPUs (Intel Xeon).", "Together these used 1.7 vCPU-hours."]}}